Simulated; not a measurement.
{"formula": "SrFeO2Br", "space_group": "C2/m", "property": "magnetic ordering temperature, exchange couplings and magnons", "method": {"name": "r²SCAN linear response, with a classical Monte Carlo", "program": "The DFT code and UppASD 6.0.2"}, "notes": ["These values belong to the calculated collinear order, which may well not be the real one, and another order would have others.", "The spins are turned slightly, with all the electrons free to relax, and the energy is mapped on E = −Σ J e·e over pairs of unit vectors, so a positive J favours parallel spins.", "The response leaves out the U with which the crystal was relaxed.", "The model leaves out anisotropy, which can hold a collinear order against a small gain.", "The Curie–Weiss temperature is much rougher than an ordering temperature, and can have the wrong sign where couplings compete.", "A coupling's neighbours are the number of such pairs that an atom of its first site has, on average.", "With the same couplings, quantum spins S would have mean-field and Curie–Weiss temperatures (S + 1)/S times as large as these classical ones.", "An element's sites are numbered as they come in the structure.", "The remaining notes are on the crystal's structure and ground state.", "In our tests on oxides, the gap in r²SCAN with a U missed measured ones by 0.5 eV on average, and was about as often too wide as too narrow.", "r²SCAN+U can choose the wrong magnetic order, or give one to a crystal that really has none."], "caution": "Some of these results are doubtful; see the notes after them.", "structure": {"cell": {"a": 10.238, "b": 3.959, "c": 9.675, "beta": 102.49}, "sites": [["Sr", "4i", 0.1024, 0, 0.2764], ["Fe", "4i", 0.3622, 0, 0.9996], ["O", "4i", 0.183, 0, 0.0432], ["O", "4i", 0.4783, 0, 0.8573], ["Br", "4i", 0.1629, 0, 0.6241]], "relaxed_in": "r²SCAN+U (U = 2.5 eV on Fe)", "starting_structure": "a calculated one, made by putting other elements into a structure from the Materials Project or the Crystallography Open Database and relaxing it with the learned potential PET-OMat"}, "values": {"neel_temperature_K": null, "mean_field_temperature_K": 501, "curie_weiss_temperature_K": -500, "model_keeps_the_order": false, "magnon_bandwidth_meV": null, "mean_spins_with_what_they_induce_μB": {"Fe": 4.83}, "chief_couplings": [{"pair": "Fe–Fe", "distance_Å": 2.82, "neighbours": 1, "spins": "opposed", "J_meV": -32.7}, {"pair": "Fe–Fe", "distance_Å": 3.03, "neighbours": 1, "spins": "parallel", "J_meV": 4.0}, {"pair": "Fe–Fe", "distance_Å": 3.03, "neighbours": 1, "spins": "opposed", "J_meV": 1.3}, {"pair": "Fe–Fe", "distance_Å": 3.96, "neighbours": 2, "spins": "opposed", "J_meV": -49.3}, {"pair": "Fe–Fe", "distance_Å": 4.86, "neighbours": 2, "spins": "parallel", "J_meV": -1.0}]}, "ground_state": {"method": "r²SCAN+U", "program": "dft", "energy_above_hull_meV_per_atom": 19, "magnetic_order": "antiferromagnetic"}, "notes_on_the_results": {"notes": ["In this calculation it is an insulator. The moment on O1 (0.15 μB) counts as induced, and not as a spin. Induced moments are by Hirshfeld's partitioning.", "All of one atom's couplings add up to: Fe +132 meV. In such a sum each counts as positive where it favours this order. The model fades them out between 7 and 14 Å, and each sum is of the faded ones, though the chief couplings are given whole. Pairs that the crystal's symmetry relates have different couplings in this order, which no Heisenberg model on a rigid lattice would give. One cause may be that the order strains the cell, so that the pairs' lengths differ from those listed by up to 0.02 Å. The couplings are therefore averaged for all but the magnons, and then add up to: Fe +129 meV. In the model, parallel spins lie 129 meV per spin above this order, with the structure held.", "Cooled in UppASD, the model ends in a spiral or canted state, 0.07 meV per spin below this order. That gain is 0.1% of the cooled state's energy. In that state the Fe–Fe pairs at 3.03 Å that are opposed in this order have a mean cosine of 0.00, and the Fe–Fe pairs at 3.03 Å that are parallel in this order have a mean cosine of 0.00.", "In a classical Monte Carlo (UppASD) the cooled state orders at 27 K, against 501 K in mean field. Since that state isn't the collinear order that was calculated, only the mean-field figure, which is nearly the same for both, is given as a value. In two directions or three the order has next to no stiffness against a slow twist, since its couplings are weak there, or cancel. The Monte Carlo's figure then rests on what little holds the order together, and on the shape of the sample that was simulated, so it isn't given as a value. Whether and where the real crystal orders would also depend on quantum fluctuations and on the anisotropy, which is left out.", "The response is on a k-mesh of 64 points, with a smearing of 0.05 eV.", "For Cr, Mn, Fe and Ni, r²SCAN's couplings are usually too strong (judging by Alaei et al., arXiv:2504.15764). Classical spins order too low, which partly hides that in the temperature.", "The remaining notes are on the crystal's structure and ground state.", "In its magnetic order, a distortion shifts atoms by up to 0.01 Å, which is averaged out in the structure that is given."]}, "run_times": {"this_property": ["r²SCAN single point (20 atoms, 48 k-points, spin-polarised, light settings): 5 s on 16 vCPUs (AMD EPYC).", "r²SCAN single point with exchange couplings (20 atoms, 64 k-points, spin-polarised): 3.7 min on 16 vCPUs (Intel Xeon).", "UppASD, classical Heisenberg Monte Carlo temperature scan with the model's ground state and spin waves (4 spins and 256 couplings per cell, supercells of some thousands of spins): 2.9 min on 2 vCPUs (AMD EPYC).", "Together these used 67 vCPU-minutes."]}}